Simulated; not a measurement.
{"formula": "Ag2F5", "space_group": "C2/c", "property": "relaxed structure and formation energy", "method": {"name": "r²SCAN", "program": "dft", "known_error": "On oxides and halides in our tests, it missed measured formation enthalpies by 0.07 eV per atom and volumes by 1% on average. Its competing phases and elements may have used any of our builds. Put on one zero, their energies agreed within 0.13 meV per atom in nine of ten, but about one magnetic run in fifty ended in another state."}, "notes": ["The hull is built from a list of measured and predicted phases of these elements, in the same method. Most of those were relaxed by a learned potential and then loosely by DFT, which in a few left the potential's cell as it was.", "In our tests the cohesive energies of 22 transition metals missed by 0.4 eV per atom on average, and a compound carries its elements' errors in proportion.", "The states at the Fermi level are averaged over about 0.1 eV.", "A label such as F1 counts that element's sites, in the structure's order.", "The formation energy is relative to fcc Ag and F₂ molecules."], "caution": "Some of these results are doubtful; see the notes after them.", "values": {"formation_energy_eV_per_atom": -1.198, "energy_above_hull_meV_per_atom": 53, "cohesive_energy_eV_per_atom": 2.65, "band_gap_eV": 0.0, "states_at_fermi_level_per_eV_per_atom": 0.3, "unenhanced_sommerfeld_coefficient_mJ_per_K2_per_mol_of_atoms": 0.7, "density_g_per_cm3": 5.12, "volume_Å3_per_atom": 14.4, "magnetic_order": "none", "dimensions_of_bonding": 3, "is_polar": false, "nearest_neighbours_Å": {"Ag–F": 1.96}, "neighbours": {"Ag": "6 F at 1.96 to 2.45 Å [AgF₆ octahedron, uneven bonds, angles 80 to 100°]", "F1": "2 Ag at 2.04 Å (135° apart)", "F2": "2 Ag at 1.96 and 2.26 Å (142° apart)", "F3": "3 Ag (1 at 2.04, 1 at 2.13 and 1 at 2.45 Å, the nearest two 132° apart)"}, "shortest_distances_of_other_pairs_Å": {"Ag–Ag": 3.44}, "lowest_mixture_of_other_formulas": [{"formula": "Ag3F8", "space_group": "P2_1/c", "share_of_atoms": 0.786, "formation_energy_eV_per_atom": -1.223, "structure_is_from": "the Materials Project"}, {"formula": "AgF2", "space_group": "Pbca", "share_of_atoms": 0.214, "formation_energy_eV_per_atom": -1.328, "structure_is_from": "the Materials Project"}], "energy_above_that_mixture_meV_per_atom": 48}, "measured": ["Measured on Ag2F5 (P-1): volume 13.96 Å³/atom (diffraction)."], "structure": {"cell": {"a": 13.259, "b": 4.897, "c": 6.36, "beta": 102.54}, "sites": [["Ag", "8f", 0.1453, 0.2532, 0.2861], ["F", "4e", 0, 0.0942, 0.25], ["F", "8f", 0.1077, 0.4422, -0.0452], ["F", "8f", 0.2041, 0.0705, 0.6506]], "relaxed_in": "r²SCAN", "before_relaxation": {"source": "a calculated one from the Alexandria database", "space_group": "C2/c", "cell": {"a": 13.629, "b": 5.266, "c": 6.013, "beta": 96.09}, "sites": [["Ag", "8f", 0.1453, 0.2471, 0.3051], ["F", "4e", 0, 0.1092, 0.25], ["F", "8f", 0.1121, 0.4541, 0.0074], ["F", "8f", 0.2031, 0.0699, 0.6321]]}}, "notes_on_the_results": {"notes": ["DFT reaches this structure both by itself and after a learned potential has taken the relaxation's first steps. No distortion of lower symmetry was looked for, except any that an order of spins or orbitals brings, so the crystal may be unstable against one.", "Through its 6 F, Ag shares an edge with 1 Ag, and corners with 7 Ag (Ag–F–Ag 128 to 142°).", "The crystal lies 53 meV per atom above another structure of this formula, a measured one (COD 1509801) in space group P-1. That structure has a formation energy of −1.251 eV per atom and 14.0 Å³ per atom, and is listed with 28 atoms in its primitive cell. On its own mesh of k-points, that structure's gap is 0.5 eV in r²SCAN (a full calculation may find another magnetic order, and a gap that differs by about 1 eV).", "No lower state came from starting with parallel or opposed spins.", "It has no gap, as the valence and conduction bands overlap, by at least 0.68 eV.", "By the formula's charges, there are holes on its Ag or its anions, which r²SCAN may spread too far. So the real crystal may have moments or a gap, as most other salts with such holes do in our calculations."]}, "run_times": {"relaxation_and_ground_state": ["The learned potential PET-MAD, first guess at the structure, which DFT may not use (14 atoms): 15 s on 4 vCPUs (AMD EPYC).", "r²SCAN single point, 4 runs (14 atoms): from 7 s (162 k-points, light settings) to 19 s (50 k-points, spin-polarised) on 4 vCPUs (AMD EPYC), summing to 51 s.", "r²SCAN single point, 14 runs: from 7 s (14 atoms, 162 k-points, spin-polarised, light settings) to 20 s (28 atoms, 80 k-points, spin-polarised, light settings) on 16 vCPUs (AMD EPYC), summing to 3.1 min.", "r²SCAN relaxation, 6 runs (14 atoms): from 9 s (192 k-points, 2 steps) to 36 s (192 k-points, spin-polarised, 10 steps) on 16 vCPUs (AMD EPYC), summing to 2.0 min.", "r²SCAN single point with band energies, 3 runs (14 atoms, 240 k-points): from 7 s (bands at 15 k-points) to 19 s (bands at 356 k-points) on 16 vCPUs (AMD EPYC), summing to 37 s.", "Together these used 97 vCPU-minutes."]}}